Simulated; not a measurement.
{"formula": "LaMnNiP2", "space_group": "I-4m2", "property": "plasma frequency and Fermi velocity", "method": {"name": "r²SCAN", "program": "The DFT code and BoltzTraP2 26.3.1", "known_error": "In our tests on 28 metals, its plasma frequencies missed the measured ones by 13% in the median and were mostly too high, most of all in the magnets Fe and FeSn, at 1.7 and 2.6 times the measured."}, "notes": ["BoltzTraP2 interpolated the bands from 525 irreducible k-points. The sums over the Fermi surface are at 300 K, without spin–orbit coupling. The plasma frequency is Drude's, unscreened. All electrons are taken to have one mean free path λ, which isn't calculated. Correlations that make electrons heavier are left out.", "These are the figures of the magnetic order that is given, and can change much with that order.", "The remaining notes are on the crystal's structure and ground state.", "r²SCAN can give a metal moments that are too large, or that the real one lacks, and can choose the wrong order."], "values": {"plasma_frequency_eV": 3.39, "rms_fermi_velocity_1e5_m_per_s": 4.87, "resistivity_times_mean_free_path_1e-16_ohm_m2": 22.9, "lowest_plasma_frequency_eV": 3.21, "highest_plasma_frequency_eV": 3.73, "resistivity_times_mean_free_path_along_best_axis_1e-16_ohm_m2": 20.6, "resistivity_times_mean_free_path_along_worst_axis_1e-16_ohm_m2": 24.3, "spin_polarisation_of_current_percent": 95}, "structure": {"cell": {"a": 3.882, "c": 11.417}, "sites": [["La", "2a", 0, 0, 0], ["Mn", "2c", 0, 0.5, 0.25], ["Ni", "2d", 0, 0.5, 0.75], ["P", "4e", 0, 0, 0.362]], "relaxed_in": "r²SCAN", "starting_structure": "a calculated one from the Alexandria database"}, "ground_state": {"method": "r²SCAN", "program": "dft", "energy_above_hull_meV_per_atom": 72, "magnetic_order": "ferromagnetic"}, "notes_on_the_results": {"notes": ["The plasma frequency is 3.21 eV in the ab plane and 3.73 along c, with a root mean square of 3.39.", "The resistivity times λ is 24.3 × 10⁻¹⁶ Ω m² in the ab plane and 20.6 along c, with a harmonic mean of 22.9.", "The mean plasma frequency is 3.35 eV for the majority spin and 0.51 eV for the minority spin, which add in squares. In these sums the two spins have 0.25 and 0.07 states per eV and atom, with root-mean-square velocities of 5.41 and 1.62 × 10⁵ m/s. With one relaxation time, the current's spin polarisation is 95%, in favour of the majority spin."]}, "run_times": {"this_property": ["r²SCAN single point with band energies (5 atoms, 1,200 k-points, bands at 87 k-points, spin-polarised): 29 s on 4 vCPUs (AMD EPYC).", "r²SCAN single point with band energies, 4 runs (5 atoms, 1,200 k-points, spin-polarised): from 15 s (bands at 210 k-points) to 21 s (bands at 320 k-points) on 16 vCPUs (AMD EPYC), summing to 73 s.", "BoltzTraP2, band interpolation and Boltzmann transport, 3 runs (5 atoms, 7 bands): from 8 s (87 irreducible k-points) to 11 s (525 irreducible k-points) on 4 vCPUs (AMD EPYC), summing to 28 s.", "Together these used 23 vCPU-minutes."]}}